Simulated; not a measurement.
{"formula": "Sc7BiP5", "space_group": "Cmcm", "property": "relaxed structure and formation energy", "method": {"name": "r²SCAN", "program": "dft", "known_error": "On compounds other than oxides and halides in our tests, it missed measured formation enthalpies by 0.06 eV per atom and volumes by 1.6% on average. Its competing phases and elements may have used any of our builds. Put on one zero, their energies agreed within 0.13 meV per atom in nine of ten, but about one magnetic run in fifty ended in another state."}, "notes": ["A learned potential took the relaxation's first steps, and DFT finished it. No distortion of lower symmetry was looked for, except any that an order of spins or orbitals brings, so the crystal may be unstable against one.", "The values with spin–orbit coupling rest on a further run, with no atom moved. All the others leave it out.", "The hull is built from a list of measured and predicted phases of these elements, in the same method. Most of those were relaxed by a learned potential and then loosely by DFT, which in a few left the potential's cell as it was.", "In our tests the cohesive energies of 22 transition metals missed by 0.4 eV per atom on average, and a compound carries its elements' errors in proportion.", "Without spin–orbit coupling, which lowers free atoms of Tl, Pb, Bi and Po, the cohesive energy is too high.", "The states at the Fermi level are averaged over about 0.1 eV.", "A label such as Sc1 counts that element's sites, in the structure's order.", "The formation energy is relative to hcp Sc (ferromagnetic in r²SCAN, unlike the real metal; the moments lower that metal by about 40 meV per Sc atom), rhombohedral Bi and black P (measured enthalpies usually start from red P or else from white P, which lies higher).", "Our list of phases has no other structure of this formula, so none was compared."], "values": {"formation_energy_eV_per_atom": -1.482, "energy_above_hull_meV_per_atom": 0, "cohesive_energy_eV_per_atom": 5.13, "band_gap_eV": 0.0, "states_at_fermi_level_per_eV_per_atom": 0.3, "unenhanced_sommerfeld_coefficient_mJ_per_K2_per_mol_of_atoms": 0.71, "density_g_per_cm3": 4.23, "volume_Å3_per_atom": 20.5, "magnetic_order": "none", "formation_energy_with_spin_orbit_eV_per_atom": -1.478, "band_gap_with_spin_orbit_eV": 0.0, "states_at_fermi_level_with_spin_orbit_per_eV_per_atom": 0.3, "dimensions_of_bonding": 3, "is_polar": false, "nearest_neighbours_Å": {"Sc–P": 2.55, "Sc–Bi": 2.97}, "neighbours": {"Sc1": "2 P at 2.55 Å (147° apart), 2 Bi at 2.97 Å and 4 Sc at 3.50 Å", "Sc2": "5 P (1 at 2.58, 2 at 2.65 and 2 at 2.66 Å), 1 Bi at 3.55 Å and 12 Sc at 3.60 to 3.91 Å", "Sc3": "3 P (1 at 2.55 and 2 at 2.59 Å), 2 Bi at 3.05 Å and 6 Sc at 3.50 to 3.65 Å", "Sc4": "6 P at 2.65 to 2.69 Å and 12 Sc at 3.65 to 3.83 Å [ScP₆ octahedron]", "Bi": "8 Sc (2 at 2.97, 4 at 3.05 and 2 at 3.55 Å)", "P1 and P2": "6 Sc at 2.55 to 2.69 Å", "P3": "6 Sc (1 at 2.55, 2 at 2.59 and 3 at 2.66 Å)"}, "shortest_distances_of_other_pairs_Å": {"Bi–Bi": 3.83}, "lowest_mixture_of_other_formulas": [{"formula": "Sc6BiP4", "space_group": "Cmcm", "share_of_atoms": 0.846, "formation_energy_eV_per_atom": -1.44, "structure_is_by_analogy": true}, {"formula": "ScP", "space_group": "Fm-3m", "share_of_atoms": 0.154, "formation_energy_eV_per_atom": -1.693, "structure_is_from": "the Materials Project"}], "energy_above_that_mixture_meV_per_atom": -3}, "structure": {"cell": {"a": 3.828, "b": 12.425, "c": 22.407}, "sites": [["Sc", "4c", 0, 0.4822, 0.25], ["Sc", "8f", 0, 0.0916, 0.6034], ["Sc", "8f", 0, 0.1706, 0.1715], ["Sc", "8f", 0, 0.3638, 0.5344], ["Bi", "4c", 0, 0.7995, 0.25], ["P", "4a", 0, 0, 0], ["P", "8f", 0, 0.272, 0.0726], ["P", "8f", 0, 0.4591, 0.6409]], "relaxed_in": "r²SCAN", "before_relaxation": {"source": "a guess, made by putting other elements into another crystal's structure, and relaxing or resizing it with learned potentials", "space_group": "Cmcm", "cell": {"a": 3.824, "b": 12.44, "c": 22.422}, "sites": [["Sc", "4c", 0, 0.4847, 0.25], ["Sc", "8f", 0, 0.09, 0.6052], ["Sc", "8f", 0, 0.1703, 0.1723], ["Sc", "8f", 0, 0.3626, 0.5352], ["Bi", "4c", 0, 0.8004, 0.25], ["P", "4a", 0, 0, 0], ["P", "8f", 0, 0.2736, 0.0726], ["P", "8f", 0, 0.4583, 0.6404]]}}, "notes_on_the_results": {"notes": ["Through its 2 to 6 P, each Sc shares edges with 0 to 12 Sc, and corners with 6 to 10 Sc (Sc–P–Sc 86 to 180°). That count leaves out Bi.", "The relaxed crystal is itself among the listed phases, one built by analogy with a form of La₇BiP₅.", "No lower state came from starting with parallel or opposed spins."]}, "run_times": {"relaxation_and_ground_state": ["The learned potential PET-MAD, first guess at the structure, which DFT may not use (26 atoms): 9 s on 4 vCPUs (Intel Xeon).", "r²SCAN single point (26 atoms, 20 k-points, spin-polarised): 53 s on 4 vCPUs (AMD EPYC).", "r²SCAN single point, 9 runs: from 11 s (26 atoms, 80 k-points, light settings) to 93 s (52 atoms, 48 k-points, spin-polarised, light settings) on 16 vCPUs (AMD EPYC), summing to 5.3 min.", "r²SCAN relaxation (26 atoms, 80 k-points, 5 steps): 20 s on 16 vCPUs (AMD EPYC).", "r²SCAN single point with band energies (26 atoms, 80 k-points, bands at 90 k-points): 36 s on 16 vCPUs (AMD EPYC).", "r²SCAN single point with density of states (26 atoms, 54 k-points, 432-point k-mesh for the density of states): 31 s on 16 vCPUs (AMD EPYC).", "r²SCAN+SOC single point with density of states (26 atoms, 54 k-points, 432-point k-mesh for the density of states): 2.0 min on 16 vCPUs (AMD EPYC).", "Together these used 2.4 vCPU-hours."]}}